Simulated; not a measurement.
{"title": "A matched pair for the selective deposition of Ru: RuO₄, with hexyne as the inhibitor, on Ru(0001) and on SiOCH", "precursor": "RuO₄ [ruthenium tetroxide]", "inhibitor": "hexyne [3-hexyne]", "co-reactant": "H₂ [hydrogen]", "series": ["Selective deposition: each precursor, after hexyne [3-hexyne], on two surfaces. The first is bare Ru(0001), and the second is methylated amorphous SiO₂ (a model of SiOCH), with 2.8 Si–CH₃ and 1.4 OH per nm²", "Selective deposition: RuO₄ [ruthenium tetroxide], after each inhibitor, on two surfaces. The first is bare Ru(0001), and the second is methylated amorphous SiO₂ (a model of SiOCH), with 2.8 Si–CH₃ and 1.4 OH per nm²"], "method": "Plane-wave PAW DFT, on periodic slabs. Learned potentials quenched any glass and proposed the poses and paths, and r²SCAN+rVV10 refined the lowest, so it gives the structures, bond lengths and charges. The other functionals' energies are single points on those structures, with hybrids only where the slab has a gap. A lower pose or path may exist, and only a few sorts of first reaction were searched. On a layer those were up to three sorts at what is left of the surface, and one attack on the inhibitor.", "known_errors": "Such calculations failed our test of whether they predict a measured selectivity. A kinetic rule, which we fixed beforehand, turned their energies into a call of growth on one surface, on the other, or with no selectivity. It was right for 22 of 50 published cases (44%), where always saying “no selectivity” is right for 25. Of the 25 selective cases it got 6 and had 3 backwards, and it called 9 of the other 25 selective. Where all the functionals agreed it was right for 19 of 38. On 24 further cases it got 11, as does that same guess. This tests the slabs, the energies and that rule together, and says nothing of any one energy's accuracy. The simpler comparisons of rates that are given here weren't tested themselves, and neither they nor the methods' agreement should be read as a forecast of whether or where a film grows. Each surface is one small, ideal patch, which is taken to stay as it is. A rate is that of the most reactive site that was found, however scarce, so a face with few such sites can seem as reactive as one with many. Steps, grain boundaries, dirt, later reactions, the precursor's decomposition in the gas and the growth of nuclei are left out, so a ratio of first steps' rates isn't a film's selectivity. This method's transition states missed our check against measurements: r²SCAN+rVV10 put 18 of 19, mostly of small molecules on silicon and metals, lower against the gas than experiments do, and was off by 0.38 eV on average (76% of their mean size, or 3.7 decades in a rate at 250 °C), and rev-vdW-DF2 by 0.30 eV (59%). A second check judged r²SCAN+rVV10's mean errors by pass marks that we fixed beforehand. Its measurements are mostly of small molecules, and its desorptions mostly of weakly bound ones, near 200 K. The 55 free-energy barriers to desorption from metals were 22% off, mostly too high, which passes, but is no better than guessing one value for all (rev-vdW-DF2 was 30% off, mostly too low, and misses). Without Au and Ag r²SCAN+rVV10's error is 32%, which would miss. The 31 on bare oxides and graphite were 18% off, which passes (rev-vdW-DF2 was 29% off, and misses). The 20 prefactors of desorption were 1.5 decades off, mostly too high, which only just passes, but is no better than guessing one value for all. The 16 free-energy barriers to a first reaction on metals were 26% off, mostly too low, which misses (rev-vdW-DF2 was 26% off, mostly too low, and misses). The 14 free-energy barriers to a layer's decomposition on metals were 51% off, mostly too high, which misses, and is no better than guessing one value for all (rev-vdW-DF2 was 50% off, and misses). The worst was four times too high, in a perfect layer that left its fragments no free site, and 3 more layers gave no value. The 10 chances that a precursor reacts at a collision were 4.2 decades off, too high in 8, which misses, and is no better than guessing one value for all (rev-vdW-DF2 was 4.0 decades off, too high in 8, and misses). About half of those references are our estimates from the dose that saturates a face, whereas the calculation is for its best site. The 12 chances that H₂ or CH₄ reacts at a collision with a metal were 1.6 decades off, too high in 12, which passes (rev-vdW-DF2 was 1.0 decades off, too high in 10, and passes). The 43 full layers' densities were 27% off, which misses. On metals the outcome was right for 42 of 43 molecules that react on heating, and 18 of 27 that leave whole, which misses. Another 5 of its slowest cases hadn't ended. No rate was checked for a precursor of Mo, Ru or Hf, on a native oxide, or for any precursor on a layer. The SiOCH slab may not be in its lowest form. ", "definitions": "Energies are electronic ones, in eV, with no zero-point term. A binding energy, a top and a reaction energy count from the surface and the molecule apart, and are negative where they lie lower. A reaction's top is its highest saddle, or what stands in for one, and its products may lie higher still. Its barrier is that top above the whole molecule's bound state, as it's given. No barrier was searched between that state and the gas or a path's start, so the desorption barrier is taken as the binding's size. A reaction's values are those of the site where its path was followed, and its product may lie lower at another. A table of the fastest reaction's rates takes each method's own fastest at each temperature. But on a layer each reaction's way in from the gas was followed too, and gives the top where it's the harder step. A layer's loss counts from the intact layer, with any co-reactant apart. It's that of one of the better-held molecules, so a weaker one may go sooner, and the last ones later. A method that has no value for it is given r²SCAN+rVV10's in the fates. Those and the uptakes are a freshly dosed layer's, before any co-reactant. A star marks what is bound to the surface, and ·H a molecule or ligand that has taken up a hydrogen.", "rates": {"about": "Rates are by transition-state theory, from each named method's energies on r²SCAN+rVV10's structures, with a value for each temperature. The spread is the range of the methods' logarithms. rev-vdW-DF2 and optB88-vdW are close kin, so their agreement shows little. Gases are ideal, with their translation, rigid rotation, symmetry number and spin. Calculated vibrations are r²SCAN+rVV10's harmonic ones, of the whole molecule and of the surface's light atoms that it engages. A small imaginary one counts as real, and any under 50 cm⁻¹ is raised to that. Vibrations from the clean face are r²SCAN+rVV10's harmonic ones for the same sort of state without the inhibitor, so they leave out any entropy that crowding takes. Estimated vibrations come from a rule of ours, which turns a gas's rigid motions into soft vibrations and is fitted to calculated ones, so their prefactors are only typical ones. On 919 calculated states, most of them outside that fit, it misses the free energy's thermal part by 12% on average (about 13-fold in a rate at 280 °C), and by far more with bulky ligands, so it's shifted to match a like calculated state where there is one. Every site is taken to cover 0.2 nm², to match the calculated one, to ignore its neighbours and to trap each molecule that strikes it while it's empty. Desorption follows from that by detailed balance. “At once” marks a constant over kT/h, about 10¹³ s⁻¹, where this theory fails and no spread is given. A reaction's rate is how fast an unreacted site is converted for good, if that were its only reaction. A product can fall back until its by-product leaves, or until a further step uses it up, which is assumed to take a second. Only the time that a site spends unreacted is counted, so a rate can exceed that step's. A layer's group that leaves as a molecule counts as lost only once it's in the gas. An H atom that splits off an arriving molecule on a metal is assumed not to return. The rate includes the wait for a molecule, so it can't exceed the collisions, and methods that all reach that limit may still differ on the barrier. Tunnelling, other conformers and a weakly bound molecule's free gliding are left out, so the spread isn't the whole error. These are single steps on an ideal face, and not rates of growth.", "celsius": [150, 250, 350], "pressures_Pa": {"precursor": 10, "inhibitor": 100, "co-reactant": 100}}, "surfaces": {"Ru(0001)": {"is": "bare Ru(0001)", "work_function_eV": {"r²SCAN+rVV10": 5.15}}, "SiOCH": {"is": "methylated amorphous SiO₂ (a model of SiOCH), with 2.8 Si–CH₃ and 1.4 OH per nm²", "note": "This is one patch of 1.5 nm² of one glass, whose sites differ from each other and from other patches'. It has strained small rings, and hollows about 5 Å deep. Its methyls are all on top, where a real low-k film also has them inside, and often pores.", "slab's_band_edges_from_the_vacuum_eV": {"r²SCAN+rVV10": {"highest_filled": -7.73, "lowest_empty": -1.43}, "HSE06-D3(BJ)": {"highest_filled": -8.57, "lowest_empty": -1.24}}}}, "precursor_on_the_clean_surfaces": {"Ru(0001)": {"cell": "1.01 nm², 64 atoms before the gas, 3×3 k-points and 540 eV", "doubts": ["Some of these results are doubtful; see the notes after them."], "whole_molecule": {"shortest_distances_Å": {"its O to the face's Ru": 2.13, "its Ru to the face's Ru": 2.78}, "its_most_stretched_bond": "Ru–O, by 17%", "bader_charge_of_the_bound_molecule_e": -1.9, "binding_energy_eV": {"r²SCAN+rVV10": -4.76, "rev-vdW-DF2": -4.09, "optB88-vdW": -4.15, "spread": "0.67 eV (14%)"}, "vibrations": "calculated", "desorption": {"log10_prefactor_per_second_at_250_C": 16.8, "log10_rate_constant_per_second": {"r²SCAN+rVV10": [-39.2, -28.5, -21.2], "rev-vdW-DF2": [-31.1, -21.9, -15.7], "optB88-vdW": [-31.9, -22.5, -16.2], "spread": [8.1, 6.6, 5.5]}}}, "fastest_reaction_by_r²SCAN+rVV10_at_250_C": {"equation": "RuO₄ → RuO₃* + O*", "doubts": ["Some of these results are doubtful; see the notes after them."], "sort": "scission of its Ru–O bond", "lengths_at_its_top_Å": {"Ru–O, parting": 2.31}, "bader_charge_of_the_gas's_atoms_at_its_end_e": -2.4, "reaction_energy_eV": {"r²SCAN+rVV10": -5.64, "rev-vdW-DF2": -4.83, "optB88-vdW": -4.86, "spread": "0.81 eV (14%)"}, "vibrations": "calculated", "notes_on_the_results": {"doubts": ["One of its bonds parts where no saddle was located, so its saddle is that of another stage.", "Its reaction energy is that of a lower form of the product, to which no way was calculated."]}}, "notes_on_the_results": {"doubts": ["The search for poses also met a reacted state (RuO₄ → RuO₂* + O* + O*) at about -6.7 eV in r²SCAN+rVV10, below the bound molecule and every product on the surface that is given. No path to it is given, so the molecule may be held more firmly than these values and rates suggest.", "One of its paths starts from a minimum at about -5.3 eV in r²SCAN+rVV10, which lies below the bound molecule but wasn't counted as whole. A molecule that settles there is held more firmly, and may face higher barriers, than is given."]}}, "SiOCH": {"cell": "1.45 nm², 109 atoms before the gas, 1×1 k-points and 540 eV", "doubts": ["Some of these results are doubtful; see the notes after them."], "whole_molecule": {"shortest_distances_Å": {"its O to the face's H": 2.04}, "bader_charge_of_the_bound_molecule_e": -0.03, "binding_energy_eV": {"r²SCAN+rVV10": -0.6, "rev-vdW-DF2": -0.48, "optB88-vdW": -0.69, "HSE06-D3(BJ)": -0.7, "ωB97M-V": -0.58, "spread": "0.22 eV (37%)"}, "vibrations": "calculated", "desorption": {"log10_prefactor_per_second_at_250_C": 15.4, "log10_rate_constant_per_second": {"r²SCAN+rVV10": [9.5, 10.7, 11.4], "rev-vdW-DF2": [11.0, 11.9, 12.5], "optB88-vdW": [8.5, 9.8, 10.7], "HSE06-D3(BJ)": [8.4, 9.8, 10.6], "ωB97M-V": [9.8, 10.9, 11.6], "spread": [2.6, 2.1, 1.9]}}}, "fastest_reaction_by_r²SCAN+rVV10_at_250_C": {"equation": "C–H* + RuO₄ → C–(RuO₄·H)*", "doubts": ["Some of these results are doubtful; see the notes after them."], "sort": "addition of the face's C–H to two of its oxo ligands", "lengths_at_its_top_Å": {"C–H, parting": 1.49, "H–O, forming": 1.12, "O–C, forming": 2.27}, "bader_charge_of_the_gas's_atoms_at_its_end_e": -1.21, "reaction_energy_eV": {"r²SCAN+rVV10": -1.36, "rev-vdW-DF2": -1.07, "optB88-vdW": -1.23, "HSE06-D3(BJ)": -2.16, "ωB97M-V": -2.54, "spread": "1.47 eV (108%)"}, "vibrations": "calculated", "log10_prefactor_per_second_at_250_C": 11.5, "notes_on_the_results": {"doubts": ["Its reaction energy is that of a lower form of the product, to which no way was calculated."]}}, "other_reactions": [{"equation": "O–H* + RuO₄ → O–RuO₃(OH)*", "r²SCAN+rVV10": {"reaction_energy_eV": 0.54}, "notes_on_the_results": {"doubts": ["At 250 °C its product mostly falls back."]}}], "notes_on_the_results": {"doubts": ["The search for poses also met a reacted state at about -1.7 eV in r²SCAN+rVV10, below the bound molecule and every product on the surface that is given. No path to it is given, so the molecule may be held more firmly than these values and rates suggest."]}}}, "inhibitor_on_the_clean_surfaces": {"Ru(0001)": {"cell": "1.01 nm², 64 atoms before the gas, 3×3 k-points and 510 eV", "whole_molecule": {"shortest_distances_Å": {"its C to the face's Ru": 2.1}, "its_most_stretched_bond": "C–C, by 18%", "bader_charge_of_the_bound_molecule_e": -0.62, "binding_energy_eV": {"r²SCAN+rVV10": -3.57, "rev-vdW-DF2": -3.21, "optB88-vdW": -3.04, "spread": "0.53 eV (15%)"}, "vibrations": "calculated", "desorption": {"log10_prefactor_per_second_at_250_C": 18.8, "log10_rate_constant_per_second": {"r²SCAN+rVV10": [-23.7, -15.5, -10.0], "rev-vdW-DF2": [-19.3, -12.0, -7.1], "optB88-vdW": [-17.3, -10.4, -5.7], "spread": [6.4, 5.1, 4.3]}}}, "fastest_reaction_by_r²SCAN+rVV10_at_250_C": {"equation": "hexyne → C₆H₉* + H*, by C–H scission", "doubts": ["Some of these results are doubtful; see the notes after them."], "sort": "scission of one of its C–H bonds", "lengths_at_its_top_Å": {"C–H, parting": 1.59}, "bader_charge_of_the_gas's_atoms_at_its_end_e": -0.98, "reaction_energy_eV": {"r²SCAN+rVV10": -3.83, "rev-vdW-DF2": -3.44, "optB88-vdW": -3.21, "spread": "0.62 eV (16%)"}, "vibrations": "calculated", "log10_prefactor_per_second_at_250_C": 13.2, "notes_on_the_results": {"doubts": ["By r²SCAN+rVV10 at 250 °C its H could return within a second, so its rate holds only if that H is carried off.", "Its reaction energy is that of a lower form of the product, to which no way was calculated."]}}}}, "inhibitor_layers": {"Ru(0001)": {"form": "a layer of C₆H₉ from hexyne, held by C–Ru bonds (hexyne → C₆H₉* + ½ H₂)", "molecules_in_the_cell": 5, "molecules_per_nm2": 3.2, "height_Å": 4.8, "bonds_to_the_face": {"C–Ru": {"for_each_molecule": 6.4, "mean_Å": 2.18}}, "share_of_the_face_hidden_from_above": 0.94, "widest_opening_from_above_Å": 0.9, "widest_opening_with_one_missing_Å": 1.8, "energy_of_adding_the_first_eV": {"r²SCAN+rVV10": -3.16, "rev-vdW-DF2": -2.88, "optB88-vdW": -2.71, "spread": "0.45 eV (14%)"}, "loss_by_H₂": {"equation": "C₆H₉* + H₂ → hexyne + H*", "doubts": ["Some of these results are doubtful; see the notes after them."], "note": "Its top isn't given, as no sound one was located.", "reaction_energy_with_the_by_product_in_the_gas_eV": {"r²SCAN+rVV10": 1.73, "rev-vdW-DF2": 1.53, "optB88-vdW": 1.47, "spread": "0.26 eV (15%)"}, "vibrations": "calculated", "log10_rate_per_molecule_per_second": {"r²SCAN+rVV10": [-13.5, -7.6, -4.6], "rev-vdW-DF2": [-9.5, -5.5, -3.0], "optB88-vdW": [-8.5, -4.9, -2.5], "spread": [5.0, 2.7, 2.1]}, "notes_on_the_results": {"doubts": ["One of its bonds parts where no saddle was located, so its saddle is that of another stage.", "The layer is crowded, in that its weakest molecule gains 1.7 eV less than a lone one in r²SCAN+rVV10. Any one molecule's loss can relieve that, so a fast loss may only thin the layer."]}}}, "SiOCH": {"no_layer": "No layer was built, since by r²SCAN+rVV10 the whole molecule leaves within a second even at 100 °C, and no reaction that was found would leave a lasting product within an hour at 1 kPa and up to 400 °C."}}, "precursor_on_a_full_layer": {"Ru(0001)": {"cell": "1.57 nm², with 175 atoms in the slab and its layer, 2×2 k-points and a cutoff of 540 eV", "doubts": ["Some of these results are doubtful; see the notes after them."], "not_searched": ["No further reaction was searched, since in the learned potential the precursor reacts freely with the face itself."], "whole_molecule": {"shortest_distances_Å": {"its O to an inhibitor's H": 2.32}, "height_of_its_Ru_above_the_undisturbed_layer's_highest_heavy_atom_Å": 1.7, "bader_charge_of_the_bound_molecule_e": -0.58, "binding_energy_eV": {"r²SCAN+rVV10": -1.07, "rev-vdW-DF2": -0.9, "optB88-vdW": -1.08, "spread": "0.18 eV (17%)"}, "vibrations": "estimated", "desorption": {"log10_prefactor_per_second_at_250_C": 15.4, "log10_rate_constant_per_second": {"r²SCAN+rVV10": [4.0, 6.2, 7.6], "rev-vdW-DF2": [6.0, 7.8, 9.0], "optB88-vdW": [3.8, 6.1, 7.5], "spread": [2.2, 1.7, 1.5]}}}, "notes_on_the_results": {"doubts": ["The bound precursor is partly or wholly an ion, with no bond to the face or the layer. Such ions repel, so this binding holds only for about one to a cell, and doesn't show that they would fill the sites. No hybrid checked that transfer of charge, which semilocal functionals tend to overstate."]}}}, "precursor_on_a_layer_with_one_molecule_missing": {"Ru(0001)": {"cell": "1.57 nm², with 160 atoms in the slab and its layer, 2×2 k-points and a cutoff of 540 eV", "not_searched": ["No further reaction was searched, since in the learned potential the precursor reacts freely with the face itself."], "whole_molecule": {"shortest_distances_Å": {"its O to the face's Ru": 2.08}, "height_of_its_Ru_above_the_undisturbed_layer's_highest_heavy_atom_Å": -1.3, "bader_charge_of_the_bound_molecule_e": -1.99, "binding_energy_eV": {"r²SCAN+rVV10": -4.02, "rev-vdW-DF2": -3.26, "optB88-vdW": -3.44, "spread": "0.76 eV (19%)"}, "vibrations": "estimated", "desorption": {"log10_prefactor_per_second_at_250_C": 17.7, "log10_rate_constant_per_second": {"r²SCAN+rVV10": [-30.0, -20.9, -14.7], "rev-vdW-DF2": [-20.9, -13.5, -8.5], "optB88-vdW": [-23.1, -15.2, -10.0], "spread": [9.1, 7.4, 6.2]}}}, "fastest_reaction_by_r²SCAN+rVV10_at_250_C": {"doubts": ["Its top is a structure with a sum of its reacting bonds' lengths held where, in DFT's own scan along that, the force on its spring changed sign.", "Some of these results are doubtful; see the notes after them."], "sort": "scission of its Ru–O bond", "lengths_at_its_top_Å": {"Ru–O, parting": 2.38}, "reaction_energy_eV": {"r²SCAN+rVV10": -5.16, "rev-vdW-DF2": -4.42, "optB88-vdW": -4.53, "spread": "0.74 eV (14%)"}, "vibrations": "from the clean face and estimated", "log10_prefactor_per_second_at_250_C": 13.2, "notes_on_the_results": {"doubts": ["A constrained structure stands in for its transition state, so its rate is rough.", "Other bonds changed too, or an inhibitor was pushed up, and the energies include that."]}}}}, "comparison": {"about": "These are calculated steps on ideal slabs, and no forecast of whether or where a film grows, even where the methods agree. A rule that we built on such steps called 22 of 50 published cases of selective deposition rightly (44%), where always saying “no selectivity” gets 25. What follows comes from the same states as the rates above. The precursor's uptake is how often an empty site gains it for at least a second. Where the bound molecule stays that long, every collision is assumed to count, less any that a calculated saddle before that state turns back. Otherwise it's the collisions times the chance of its likeliest reaction that leaves its central atom there. It has a range where a product can fall back or carry that atom off, or where the whole molecule, if it ignored its neighbours, would fill most sites but leaves within a second, as the further step that uses that state up takes a second or no time. Where r²SCAN+rVV10 has a by-product leave within that second, its calculated exit is the further step, and gives no range. By our own criterion the inhibitor stays where a lone molecule takes the layer's form within 100 s at 100 Pa, and then can't return to the gas within a second. A form that loses an H to a metal, or an acidic one to a bare metallic nitride's N or a metal's adsorbed O (whose hop to the metal is assumed), stays instead unless it's over 0.2 eV uphill in free energy, with that H adsorbed or gone as H₂ at 0.1 Pa, and always where we lack the H's energy. The layer is then taken to be complete, unless heat removes one of its molecules, or takes one over the top of a scission on a metal (other than a β hydrogen's), within a second, which may only thin it, and the precursor then has no rate. Nor has it where a form that wouldn't last crosses such a top, or loses one of two fragments other than H, sooner than it returns to the gas. Otherwise, where no form stays the surface is taken to be clean, though a few molecules may still break there, and where only another form does, whose layer wasn't calculated, the precursor has no rate. A layer is full by our own cut-off on what a further molecule gains, and a missing molecule's site is as it was before the inhibitor came. Further bonds, cross-links and reactions of a molecule's leftover ligands are left out, and only a few sorts of loss were searched. A form that has given off a by-product is assumed not to return, though on a hydroxylated oxide it might, by taking a neighbouring OH's proton.", "the_inhibitor's_fate": {"Ru(0001)": {"note": "These leave out its decomposition, which has no calculated rate.", "r²SCAN+rVV10": ["stays unless it decomposes", "stays unless it decomposes", "stays unless it decomposes"], "rev-vdW-DF2": ["stays unless it decomposes", "stays unless it decomposes", "stays unless it decomposes"], "optB88-vdW": ["stays unless it decomposes", "stays unless it decomposes", "stays unless it decomposes"]}, "SiOCH": {"r²SCAN+rVV10": ["reacts too slowly to stay", "reacts too slowly to stay", "reacts too slowly to stay"], "rev-vdW-DF2": ["reacts too slowly to stay", "reacts too slowly to stay", "reacts too slowly to stay"], "optB88-vdW": ["reacts too slowly to stay", "reacts too slowly to stay", "reacts too slowly to stay"], "HSE06-D3(BJ)": ["reacts too slowly to stay", "reacts too slowly to stay", "reacts too slowly to stay"], "ωB97M-V": ["reacts too slowly to stay", "reacts too slowly to stay", "reacts too slowly to stay"]}}, "log10_of_the_precursor's_uptake_on_Ru(0001)_over_that_on_SiOCH": {"without the inhibitor": {"r²SCAN+rVV10": [13.2, 11.5, 10.2], "rev-vdW-DF2": [13.8, 11.9, 10.6], "optB88-vdW": [12.0, 10.5, 9.5], "spread": [1.8, 1.4, 1.1]}}, "at_250_C": {"the inhibitor": "By r²SCAN+rVV10, on Ru(0001) the inhibitor stays unless it decomposes, and on SiOCH it reacts too slowly to stay. On Ru(0001) one more molecule would still lower the free energy, by about 0.1 eV, so a real layer may be denser, and may block better. On Ru(0001) no rate is given for the layer's loss by heat. The film's own surface is like Ru(0001), so in this model further doses of the inhibitor would fare on the film as they do there.", "without the inhibitor": "By r²SCAN+rVV10, on Ru(0001) the precursor binds by 4.8 eV and stays, and is assumed to be taken up at every collision, which is an upper limit, as any barrier on its way in is left out. On SiOCH the precursor is taken up by reacting (C–H* + RuO₄ → C–(RuO₄·H)*), at about 10^-7 s⁻¹. On SiOCH a reaction whose path wasn't found could be faster. Its calculated uptake is at least tenfold faster on Ru(0001) by all 3 methods."}}, "run_times": {"about": "Measured hours of all the calculations that this pair draws on, most of which other records share. A card is a GPU.", "programs": ["dft", "dft", "PET-MAD-S 1.6.0", "simple-dftd3 1.7"], "r²SCAN+rVV10": {"core_hours": 1034.42, "card_hours": 1.6}, "rev-vdW-DF2": {"core_hours": 162.84}, "optB88-vdW": {"core_hours": 181.03}, "HSE06-D3(BJ)": {"core_hours": 0.11, "card_hours": 0.08}, "ωB97M-V": {"core_hours": 0.29, "card_hours": 0.18}, "searches, and other runs": {"core_hours": 325.98, "card_hours": 0.12}}}